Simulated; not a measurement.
{"material": "amorphous Si₀.₆Ga₀.₄O₁.₈ on monolayer MoS₂", "family": "amorphous insulators on monolayer channels", "design": {"channel": "MoS2", "host": "Si", "guest": "Ga", "share": 0.4, "nitrogen": 0}, "what": "one periodic stack of amorphous Si₀.₆Ga₀.₄O₁.₈ and monolayer MoS₂, with two interfaces", "formula": "Ga18Mo12H8O85S24Si27", "method": "A stack is periodic, with one perfect trigonal prismatic sheet of 12 formula units between the two faces of a film of the insulator. The film was melted and quenched alone by the learned potential PET-MAD, with every mass set to 25 u, and four hydrogens on each face, which extra anions balance (two H₂O in an oxide). Restraints kept it within 21 Å, the anions apart, and each hydrogen on an anion near its face. That potential, with D3's dispersion, laid the sheet on the film and set the stack's height. Then r²SCAN+rVV10 relaxed its atoms for up to about eight steps at Γ, and r²SCAN at one other k-point lined up the sheet and the film's middle by the potentials at their atoms. The insulator's edges are medians over 6 cells of the glass alone, which PET-MAD quenched and r²SCAN relaxed. They are from PBE0 with 1/ε∞ of exact exchange, in one snapshot of PET-MAD's zero-point and 300 K vibrations. The sheet is cut from the 2H crystal, as r²SCAN+rVV10 relaxes that. Its edges are the free sheet's in HSE06, each moved as spin–orbit coupling moves r²SCAN's. The code is our DFT code, but for the crystal, the spin–orbit shifts and the glass's ε∞, which are VASP's.", "check_against_measurements": {"summary": "This method failed its check, against 20 barriers for holes by photoemission on MoS₂ and WS₂ of one or more layers. A change of insulator was 1.31 eV off (root mean square), where 0.5 was allowed and predicting no change gives 1.28. The values were 1.0 eV off, and the worst, one each of TiO₂ and ZnO, 2.5 eV. Three changes of channel on silica were 0.95 eV off, against 0.57. Six conduction edges by internal photoemission were from 0.4 eV too low to 1.4 eV too high. These figures are from before hydrogen was tethered to the anions in the melt. The channel's gap, which the barrier for electrons subtracts, is unchecked, as are the density, the permittivity and the bonds.", "properties": {}}, "caveats": ["The barriers rest on the dipoles of the film's faces, which the potential and the assumed amount of hydrogen set, and the standard errors leave that out. The potential feels no long-range field, and nothing keeps a film unpolarised. So a stack's barriers are for the film's middle, between faces whose own can differ by 2 eV. An insulator that is grown on a sheet may meet it quite differently, and its screening of the sheet's gap isn't included.", "A stack has a gap if r²SCAN gives it over 0.3 eV at its one k-point. The others are averaged in, and the mean is unsound if they are the majority.", "By our own rule, a cell is partly crystallised if its cations' strongest Bragg peak is over half a perfect crystal's. Glassy ones have 0.15 to 0.4 of it, and some lie between.", "The hybrid's gaps of these glasses can miss those of real films by about 2 eV either way. Silica's is 9.9 eV against a measured 8.9 (Afanas'ev and Stesmans, 2000).", "The quick quench leaves defects in some films, such as molecules of water, or silicon with under four anions."], "against_photoemission": "This very pair wasn't compared. In the check's SiO₂ on monolayer MoS₂, the insulator's conduction edge over the channel's valence edge is 1.41 eV above one group's measured value. In the check's SiO₂ on multilayer MoS₂, the insulator's conduction edge over the channel's valence edge is 0.97 eV above one group's measured value. This design may miss by another amount.", "this_stack": {"electron_barrier_ev": 1.91, "hole_barrier_ev": 3.316, "r2scan_gap_at_one_k_point_ev": 2.117}, "mean_of_all_stacks": {"electron_barrier_ev": 1.469, "hole_barrier_ev": 3.758, "percent_with_a_gap": 100.0}, "partly_crystallised": false, "strongest_bragg_peak_of_the_cations": 0.167, "closest_pair_across_without_hydrogen": {"atoms": "S–O", "angstrom": 2.92}, "hydrogens_on_no_anion": 0, "oxygens_with_two_or_more_hydrogens": 1, "silicons_with_under_four_anions": 0, "quench_ps": 14.4, "structure_from_learned_potential": {"lattice_angstrom": [[11.0, 0.0, 0.0], [-5.5, 9.526, 0.0], [0.0, 0.0, 26.56]], "sites_fractional": [["Mo", 0.1647, 0.6659, 0.0586], ["S", 0.8335, 0.3336, 0.0003], ["S", 0.8322, 0.3329, 0.1174], ["Mo", 0.3312, 0.998, 0.0593], ["S", 0.9983, 0.6662, 0.0004], ["S", 0.9986, 0.6654, 0.1176], ["Mo", 0.1647, 0.1647, 0.0598], ["S", 0.8308, 0.8311, 0.0011], ["S", 0.8305, 0.8326, 0.1176], ["Mo", 0.3311, 0.499, 0.059], ["S", 0.9997, 0.1664, 0.0008], ["S", 0.9976, 0.166, 0.1177], ["Mo", 0.4977, 0.8329, 0.0583], ["S", 0.165, 0.4989, 0.0003], ["S", 0.1644, 0.4996, 0.1171], ["Mo", 0.4973, 0.3313, 0.0595], ["S", 0.1655, 0.9986, 0.0012], ["S", 0.165, 0.9981, 0.1182], ["Mo", 0.6645, 0.6659, 0.059], ["S", 0.3295, 0.3301, 0.0014], ["S", 0.3317, 0.3333, 0.1182], ["Mo", 0.832, 0.9995, 0.0587], ["S", 0.4977, 0.6653, 0.0002], ["S", 0.4993, 0.6679, 0.1167], ["Mo", 0.666, 0.1669, 0.0584], ["S", 0.3306, 0.8329, 0.0], ["S", 0.3315, 0.8316, 0.1172], ["Mo", 0.8332, 0.4993, 0.059], ["S", 0.4971, 0.1653, 0.0006], ["S", 0.4988, 0.1653, 0.1175], ["Mo", 0.9982, 0.8316, 0.0593], ["S", 0.665, 0.4983, 0.0012], ["S", 0.6653, 0.4995, 0.1174], ["Mo", 0.9986, 0.3328, 0.0589], ["S", 0.6659, 0.0, 0.9998], ["S", 0.6654, 0.0004, 0.1165], ["O", 0.9477, 0.1265, 0.4941], ["O", 0.6764, 0.1458, 0.7945], ["Si", 0.9634, 0.3884, 0.302], ["Si", 0.4244, 0.2019, 0.7018], ["O", 0.0905, 0.1406, 0.4143], ["Ga", 0.4409, 0.9785, 0.4226], ["Ga", 0.9949, 0.8098, 0.4453], ["O", 0.9791, 0.3162, 0.3553], ["O", 0.7861, 0.6935, 0.6935], ["Ga", 0.1971, 0.1895, 0.556], ["O", 0.4157, 0.4045, 0.2638], ["O", 0.7561, 0.8454, 0.765], ["O", 0.3486, 0.3408, 0.4172], ["O", 0.089, 0.4286, 0.2636], ["O", 0.5316, 0.5717, 0.3674], ["Ga", 0.8381, 0.2524, 0.4028], ["O", 0.5571, 0.581, 0.7489], ["Si", 0.8212, 0.5506, 0.5912], ["O", 0.5871, 0.8289, 0.5127], ["O", 0.2754, 0.9479, 0.5763], ["Si", 0.5302, 0.1423, 0.81], ["Si", 0.2602, 0.8662, 0.8267], ["O", 0.2823, 0.4733, 0.7272], ["O", 0.3712, 0.832, 0.6754], ["O", 0.8145, 0.2665, 0.468], ["Si", 0.5742, 0.2876, 0.3854], ["O", 0.3623, 0.3202, 0.5963], ["O", 0.9272, 0.6596, 0.4044], ["Si", 0.366, 0.0493, 0.5302], ["O", 0.5582, 0.8831, 0.3129], ["O", 0.9768, 0.9979, 0.7125], ["Si", 0.9394, 0.6495, 0.3448], ["Si", 0.4784, 0.6644, 0.5035], ["O", 0.3326, 0.6452, 0.4837], ["O", 0.7996, 0.639, 0.3148], ["O", 0.2453, 0.8493, 0.7677], ["O", 0.5641, 0.9025, 0.6073], ["O", 0.2323, 0.6621, 0.3958], ["Si", 0.0982, 0.0154, 0.8618], ["O", 0.6585, 0.5005, 0.5917], ["Si", 0.0042, 0.5048, 0.5323], ["O", 0.365, 0.4246, 0.8137], ["O", 0.9293, 0.7223, 0.5965], ["O", 0.0335, 0.8351, 0.5135], ["O", 0.1525, 0.9046, 0.8542], ["O", 0.4386, 0.1518, 0.4126], ["O", 0.8212, 0.0697, 0.4044], ["O", 0.9664, 0.3464, 0.5469], ["Ga", 0.245, 0.8718, 0.7011], ["O", 0.8106, 0.88, 0.3376], ["O", 0.281, 0.504, 0.6298], ["O", 0.1642, 0.9512, 0.4099], ["O", 0.8591, 0.4699, 0.6344], ["Si", 0.9077, 0.4392, 0.6877], ["Si", 0.1842, 0.4139, 0.6771], ["Si", 0.865, 0.2086, 0.5143], ["Ga", 0.5307, 0.3166, 0.5949], ["O", 0.5054, 0.1864, 0.5483], ["O", 0.2302, 0.1655, 0.8764], ["O", 0.5825, 0.7668, 0.6846], ["O", 0.6374, 0.6878, 0.2677], ["Si", 0.7964, 0.7804, 0.2918], ["O", 0.2718, 0.0635, 0.6887], ["Ga", 0.5003, 0.7496, 0.2581], ["O", 0.9479, 0.5182, 0.3239], ["O", 0.816, 0.2784, 0.2744], ["O", 0.5353, 0.589, 0.465], ["O", 0.2164, 0.3181, 0.3231], ["O", 0.1365, 0.2542, 0.6657], ["O", 0.7909, 0.2868, 0.7091], ["O", 0.4573, 0.5862, 0.5571], ["Si", 0.5311, 0.875, 0.6665], ["Si", 0.6711, 0.7244, 0.7217], ["Si", 0.3276, 0.45, 0.5814], ["O", 0.5344, 0.2519, 0.6578], ["O", 0.4884, 0.4547, 0.9022], ["Si", 0.1971, 0.5743, 0.4468], ["O", 0.1184, 0.618, 0.5713], ["Ga", 0.3875, 0.7657, 0.3554], ["Si", 0.6688, 0.9262, 0.5611], ["O", 0.2647, 0.1178, 0.5051], ["Ga", 0.3888, 0.3044, 0.8519], ["O", 0.5054, 0.1472, 0.7439], ["O", 0.0667, 0.7879, 0.6784], ["O", 0.0799, 0.0394, 0.5961], ["O", 0.524, 0.325, 0.3316], ["Si", 0.9323, 0.7055, 0.7155], ["O", 0.985, 0.9596, 0.908], ["O", 0.6163, 0.4227, 0.421], ["Ga", 0.9332, 0.8748, 0.5637], ["O", 0.5286, 0.8727, 0.2083], ["Ga", 0.3369, 0.2514, 0.3074], ["O", 0.01, 0.0215, 0.8129], ["Ga", 0.1102, 0.0801, 0.6666], ["O", 0.3436, 0.917, 0.3581], ["Ga", 0.1539, 0.3206, 0.3851], ["Ga", 0.2662, 0.1484, 0.4354], ["O", 0.0743, 0.7966, 0.3251], ["Si", 0.5075, 0.4843, 0.4189], ["O", 0.8595, 0.51, 0.5371], ["Ga", 0.1203, 0.7803, 0.5665], ["Ga", 0.6834, 0.9236, 0.3637], ["O", 0.4201, 0.0004, 0.8367], ["O", 0.6306, 0.0167, 0.7002], ["O", 0.7361, 0.0908, 0.5466], ["Si", 0.6664, 0.1501, 0.7326], ["O", 0.9091, 0.8564, 0.2471], ["O", 0.8831, 0.8883, 0.4465], ["O", 0.3589, 0.6372, 0.3061], ["O", 0.5296, 0.8778, 0.4081], ["O", 0.3965, 0.3118, 0.7309], ["O", 0.1438, 0.4111, 0.438], ["O", 0.5325, 0.275, 0.8341], ["O", 0.0653, 0.5691, 0.4768], ["O", 0.9601, 0.79, 0.7684], ["O", 0.9116, 0.5518, 0.7277], ["O", 0.2063, 0.3534, 0.5408], ["O", 0.3647, 0.5819, 0.2148], ["O", 0.0548, 0.4427, 0.6844], ["Ga", 0.27, 0.4664, 0.2724], ["O", 0.6841, 0.2381, 0.3739], ["Si", 0.2051, 0.9326, 0.3509], ["Si", 0.9284, 0.9201, 0.7655], ["O", 0.3809, 0.9576, 0.4862], ["O", 0.2385, 0.0654, 0.3159], ["Ga", 0.5669, 0.5175, 0.3069], ["Si", 0.9334, 0.0495, 0.4401], ["O", 0.2471, 0.7293, 0.8551], ["O", 0.7848, 0.8869, 0.5779], ["Si", 0.3998, 0.451, 0.7549], ["H", 0.3055, 0.6123, 0.199], ["H", 0.5702, 0.9637, 0.2239], ["H", 0.0046, 0.9159, 0.2577], ["H", 0.8302, 0.2569, 0.2405], ["H", 0.5239, 0.5433, 0.8847], ["H", 0.5593, 0.4609, 0.9258], ["H", 0.9012, 0.9631, 0.9008], ["H", 0.2442, 0.6587, 0.8331]]}, "structure_after_r2scan": {"lattice_angstrom": [[11.0, 0.0, 0.0], [-5.5, 9.526, 0.0], [0.0, 0.0, 26.56]], "sites_fractional": [["Mo", 0.1659, 0.6779, 0.0591], ["S", 0.8335, 0.3446, 0.0006], ["S", 0.8326, 0.3439, 0.1184], ["Mo", 0.3324, 0.0105, 0.0599], ["S", 0.9992, 0.678, 0.0005], ["S", 0.9996, 0.6773, 0.1184], ["Mo", 0.1654, 0.1767, 0.0603], ["S", 0.8315, 0.843, 0.0013], ["S", 0.8316, 0.844, 0.1185], ["Mo", 0.3327, 0.5109, 0.0596], ["S", 1.0, 0.1774, 0.001], ["S", 0.9981, 0.177, 0.1187], ["Mo", 0.4996, 0.8449, 0.0589], ["S", 0.166, 0.5105, 0.0006], ["S", 0.1658, 0.5113, 0.1179], ["Mo", 0.498, 0.3433, 0.0602], ["S", 0.1663, 0.0106, 0.0014], ["S", 0.1654, 0.0098, 0.119], ["Mo", 0.6656, 0.6776, 0.0595], ["S", 0.3304, 0.342, 0.0017], ["S", 0.3321, 0.3446, 0.1191], ["Mo", 0.8323, 0.0108, 0.0594], ["S", 0.499, 0.6772, 0.0003], ["S", 0.5005, 0.6794, 0.1174], ["Mo", 0.6662, 0.1781, 0.0591], ["S", 0.3322, 0.8449, 0.0004], ["S", 0.3328, 0.8433, 0.118], ["Mo", 0.8334, 0.5108, 0.0596], ["S", 0.4981, 0.1775, 0.0008], ["S", 0.4997, 0.177, 0.1186], ["Mo", 0.9988, 0.8438, 0.0598], ["S", 0.6654, 0.5096, 0.0014], ["S", 0.6661, 0.511, 0.1184], ["Mo", 0.9992, 0.3439, 0.0596], ["S", 0.6664, 0.0117, 0.0001], ["S", 0.666, 0.0117, 0.1175], ["O", 0.9559, 0.1285, 0.4952], ["O", 0.6738, 0.1439, 0.7944], ["Si", 0.9634, 0.3847, 0.302], ["Si", 0.4201, 0.1976, 0.7021], ["O", 0.092, 0.1373, 0.4143], ["Ga", 0.4398, 0.9747, 0.4232], ["Ga", 0.9989, 0.8072, 0.4463], ["O", 0.9745, 0.3006, 0.3526], ["O", 0.7884, 0.6883, 0.6911], ["Ga", 0.1924, 0.1844, 0.555], ["O", 0.4193, 0.3997, 0.2637], ["O", 0.7535, 0.8351, 0.7629], ["O", 0.3479, 0.3399, 0.4189], ["O", 0.0909, 0.4264, 0.2645], ["O", 0.5328, 0.5656, 0.3667], ["Ga", 0.8409, 0.2483, 0.4023], ["O", 0.5549, 0.5705, 0.7422], ["Si", 0.8176, 0.5465, 0.5908], ["O", 0.583, 0.8261, 0.5126], ["O", 0.2747, 0.945, 0.5776], ["Si", 0.5273, 0.1395, 0.8101], ["Si", 0.2585, 0.8647, 0.8259], ["O", 0.2791, 0.4677, 0.725], ["O", 0.3722, 0.8269, 0.6747], ["O", 0.8238, 0.2694, 0.4675], ["Si", 0.5741, 0.2823, 0.3864], ["O", 0.3587, 0.3147, 0.5956], ["O", 0.9255, 0.6576, 0.4053], ["Si", 0.3636, 0.0444, 0.5309], ["O", 0.5622, 0.8785, 0.3145], ["O", 0.9729, 0.9911, 0.7101], ["Si", 0.9414, 0.6455, 0.346], ["Si", 0.4784, 0.6609, 0.5031], ["O", 0.3292, 0.6343, 0.4842], ["O", 0.8028, 0.6337, 0.3147], ["O", 0.2489, 0.8493, 0.7666], ["O", 0.5666, 0.9076, 0.6066], ["O", 0.2343, 0.6683, 0.3974], ["Si", 0.0965, 0.0159, 0.8593], ["O", 0.6549, 0.4959, 0.5909], ["Si", 0.0046, 0.5041, 0.5331], ["O", 0.3704, 0.4336, 0.8128], ["O", 0.924, 0.7182, 0.5963], ["O", 0.0355, 0.8301, 0.5144], ["O", 0.151, 0.9056, 0.8516], ["O", 0.4367, 0.1479, 0.4134], ["O", 0.8212, 0.0642, 0.4069], ["O", 0.9685, 0.346, 0.5481], ["Ga", 0.2475, 0.8692, 0.7001], ["O", 0.8092, 0.8699, 0.3416], ["O", 0.2771, 0.4989, 0.6277], ["O", 0.1654, 0.9471, 0.4103], ["O", 0.8555, 0.465, 0.6337], ["Si", 0.9048, 0.4337, 0.6867], ["Si", 0.181, 0.4075, 0.675], ["Si", 0.8703, 0.2096, 0.5142], ["Ga", 0.5277, 0.3122, 0.595], ["O", 0.5038, 0.1815, 0.5488], ["O", 0.2271, 0.169, 0.8708], ["O", 0.5876, 0.7659, 0.6811], ["O", 0.6391, 0.6848, 0.2692], ["Si", 0.797, 0.7758, 0.2942], ["O", 0.27, 0.0585, 0.6874], ["Ga", 0.5012, 0.7453, 0.2594], ["O", 0.9503, 0.5113, 0.3286], ["O", 0.8154, 0.2872, 0.2726], ["O", 0.54, 0.5924, 0.4634], ["O", 0.2206, 0.3144, 0.3232], ["O", 0.1358, 0.2485, 0.6633], ["O", 0.7846, 0.2839, 0.7088], ["O", 0.459, 0.5807, 0.5562], ["Si", 0.533, 0.8732, 0.6656], ["Si", 0.6715, 0.7179, 0.7185], ["Si", 0.3265, 0.4454, 0.5798], ["O", 0.5322, 0.253, 0.6587], ["O", 0.4907, 0.4529, 0.9015], ["Si", 0.1955, 0.5729, 0.4467], ["O", 0.1165, 0.616, 0.5729], ["Ga", 0.3889, 0.7642, 0.3558], ["Si", 0.6686, 0.9252, 0.5602], ["O", 0.2634, 0.1132, 0.5053], ["Ga", 0.39, 0.3089, 0.8501], ["O", 0.5008, 0.1411, 0.7435], ["O", 0.0701, 0.7842, 0.6759], ["O", 0.0761, 0.0334, 0.5948], ["O", 0.525, 0.319, 0.3324], ["Si", 0.9352, 0.7028, 0.7133], ["O", 0.9872, 0.9594, 0.9065], ["O", 0.6152, 0.4174, 0.4219], ["Ga", 0.9299, 0.8699, 0.5616], ["O", 0.5236, 0.8676, 0.2102], ["Ga", 0.3396, 0.2462, 0.3066], ["O", 0.0045, 0.0169, 0.8107], ["Ga", 0.1079, 0.0739, 0.665], ["O", 0.3475, 0.9175, 0.3576], ["Ga", 0.1559, 0.3163, 0.3847], ["Ga", 0.2673, 0.146, 0.4358], ["O", 0.0771, 0.7908, 0.3259], ["Si", 0.5083, 0.4815, 0.4189], ["O", 0.8583, 0.5069, 0.5369], ["Ga", 0.1175, 0.7779, 0.57], ["Ga", 0.6833, 0.9163, 0.3666], ["O", 0.4189, 0.9975, 0.837], ["O", 0.6301, 0.0125, 0.7008], ["O", 0.7385, 0.0892, 0.5446], ["Si", 0.6627, 0.1461, 0.7326], ["O", 0.9092, 0.8582, 0.25], ["O", 0.888, 0.8876, 0.45], ["O", 0.3592, 0.6326, 0.3078], ["O", 0.5285, 0.8736, 0.4094], ["O", 0.386, 0.3004, 0.7334], ["O", 0.1359, 0.4098, 0.4343], ["O", 0.5301, 0.2735, 0.8328], ["O", 0.0666, 0.5692, 0.4779], ["O", 0.963, 0.7879, 0.7658], ["O", 0.9163, 0.5503, 0.7263], ["O", 0.2073, 0.3503, 0.5385], ["O", 0.368, 0.5774, 0.2165], ["O", 0.0485, 0.431, 0.6823], ["Ga", 0.2713, 0.4627, 0.2732], ["O", 0.681, 0.2281, 0.3763], ["Si", 0.2063, 0.9291, 0.3512], ["Si", 0.9261, 0.9145, 0.7636], ["O", 0.3785, 0.9528, 0.4867], ["O", 0.2362, 0.0612, 0.3165], ["Ga", 0.5697, 0.5115, 0.3065], ["Si", 0.9365, 0.0477, 0.4415], ["O", 0.2399, 0.7271, 0.8551], ["O", 0.7825, 0.8829, 0.5768], ["Si", 0.3973, 0.4474, 0.7533], ["H", 0.3098, 0.6048, 0.1982], ["H", 0.5658, 0.9599, 0.2249], ["H", 0.0047, 0.9216, 0.26], ["H", 0.8263, 0.2623, 0.2389], ["H", 0.5143, 0.5443, 0.8886], ["H", 0.5643, 0.462, 0.9245], ["H", 0.9157, 0.9852, 0.9055], ["H", 0.2495, 0.6588, 0.8357]]}, "definitions": "The barrier for holes is the channel's valence edge less the insulator's, and that for electrons is the insulator's conduction edge less the channel's. By our own rule, the glass's valence edge passes over one filled level for every 20 anions, which in oxides usually puts it 0.2 to 0.7 eV under the highest, and with nitrogen can put it further. Its conduction edge passes over up to as many empty levels that are spread over fewer than ten atoms.", "run_times": ["r²SCAN and HSE06 on the channel in our DFT code, 2 runs (3 to 12 atoms): 8 to 30 s each on 16 vCPUs (AMD EPYC, Intel Xeon).", "melt, quench and vibrations of the glass with PET-MAD, 6 runs (112 atoms): 2,393 to 4,398 s each on 4 vCPUs (AMD EPYC).", "r²SCAN relaxation of the glass in our DFT code, 6 runs (112 atoms): 117 to 2,294 s each on 16 vCPUs (AMD EPYC, Intel Xeon).", "levels of the glass in our DFT code, once with HSE06 and twice with dielectric-dependent PBE0, 6 runs (112 atoms): 257 to 358 s each on 16 vCPUs (AMD EPYC).", "melt and quench of the film with PET-MAD, 16 runs (138 atoms): 972 to 2,376 s each on 4 vCPUs (AMD EPYC, Intel Xeon).", "relaxation of the sheet on the film with PET-MAD and D3, 16 runs (174 atoms): 334 to 1,632 s each on 4 vCPUs (AMD EPYC, Intel Xeon).", "r²SCAN+rVV10 relaxation of the stack in our DFT code, 16 runs (174 atoms): 50 to 188 s each on 16 vCPUs (AMD EPYC, Intel Xeon)."]}